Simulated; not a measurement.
{"formula": "GaAl3Sb4", "space_group": "P-43m", "property": "lattice thermal conductivity", "of": {"temperature_K": 300}, "method": {"name": "the phonons' Boltzmann equation with three-phonon, four-phonon and isotope scattering, and wave-like tunnelling between branches, on forces from r²SCAN+rVV10", "program": "The DFT code, phono3py 4.13 and FourPhonon 1.3, with our own scripts for the force constants", "known_error": "In our test of r²SCAN near 300 K on 44 crystals that are bonded in three dimensions, it lay typically 13% above single crystals' measured values and 50% above polycrystals', and one in ten was off by a factor of 2."}, "notes": ["The conductivity is the ordered model's. Scattering by disorder is left out, so the disordered alloy's may be several times lower, above all where it mixes unlike masses.", "The conductivity is a mean over directions, for the perfect lattice as it is at 0 K, whether or not that survives to this temperature.", "The force constants were fitted to the forces in 78 randomly displaced supercells, with Born charges found by perturbation theory with r²SCAN.", "The strongest bonds set the cubic forces' share, which says little of a loosely held atom.", "The carriers' medians are weighted by the heat that each mode carries, and that of the free path needn't be the product of the other two. These medians follow whichever modes still carry the heat, so more scattering can raise them.", "Branches are counted from the lowest at each wavevector.", "The phonons' mesh has 1,331 wavevectors, and a listed mode's share of the heat is that of all its equivalent wavevectors together. The modes nearest Γ also stand for the longer waves that the mesh misses, so their shares, and those of the lowest frequencies, depend on the mesh. The four-phonon rates are sampled at random, so the lifetime and share of a mode that is scattered mostly that way can be far off.", "The grains' walls are taken to scatter every phonon.", "Wavevectors q are in the reciprocal axes of the conventional cell.", "The values leave out spin–orbit coupling.", "The remaining notes are on the crystal's structure and ground state.", "Without spin–orbit coupling, a narrow gap in r²SCAN+rVV10 of a compound of Sb, Te, Hg or Tl can be too wide as well as too narrow.", "With spin–orbit coupling a gap in r²SCAN+rVV10 is usually too narrow, so it needn't be nearer the real one than the gap without."], "values": {"conductivity_W_per_m_K": 41, "isotopically_pure_conductivity_W_per_m_K": 42, "conductivity_in_100_nm_grains_W_per_m_K": 10, "lattice_thermal_diffusivity_mm2_per_s": 32, "isochoric_heat_capacity_MJ_per_m3_K": 1.31, "heat_carriers": {"median_free_path_nm": 750, "median_speed_km_per_s": 2.5, "median_lifetime_ps": 340, "percent_of_heat_capacity_that_carries_half_the_heat": 0.94}, "frequency_below_which_heat_is_carried_cm-1": {"50%": 39, "90%": 87}, "percent_of_heat_by_frequency_cm-1": {"0 to 40": 50, "40 to 60": 27, "60 to 80": 10, "80 to 100": 7, "100 to 120": 3, "over 120": 3}, "percent_of_heat_by_branch": {"1": 25, "2": 29, "3": 24, "4": 2, "5": 2, "6": 3, "7 to 24": 14}, "modes_that_carry_the_most_heat": [{"branch": 3, "at": "q = (1/11, 1/11, 0)", "equivalent_wavevectors": 12, "frequency_cm-1": 33, "speed_km_per_s": 4.5, "lifetime_ps": 700, "percent_of_heat": 8.7}, {"branch": 3, "at": "q = (1/11, 0, 0)", "equivalent_wavevectors": 6, "frequency_cm-1": 22, "speed_km_per_s": 4.3, "lifetime_ps": 830, "percent_of_heat": 5.6}, {"branch": 2, "at": "q = (2/11, 1/11, 0)", "equivalent_wavevectors": 24, "frequency_cm-1": 32, "speed_km_per_s": 2.6, "lifetime_ps": 520, "percent_of_heat": 3.5}, {"branch": 1, "at": "q = (2/11, 1/11, 0)", "equivalent_wavevectors": 24, "frequency_cm-1": 26, "speed_km_per_s": 2.6, "lifetime_ps": 480, "percent_of_heat": 3.1}, {"branch": 2, "at": "q = (2/11, 2/11, 1/11)", "equivalent_wavevectors": 24, "frequency_cm-1": 36, "speed_km_per_s": 2.6, "lifetime_ps": 470, "percent_of_heat": 2.8}, {"branch": 3, "at": "q = (1/11, 1/11, 1/11)", "equivalent_wavevectors": 8, "frequency_cm-1": 42, "speed_km_per_s": 4.7, "lifetime_ps": 340, "percent_of_heat": 2.7}, {"branch": 2, "at": "q = (1/11, 1/11, 0)", "equivalent_wavevectors": 12, "frequency_cm-1": 21, "speed_km_per_s": 2.9, "lifetime_ps": 500, "percent_of_heat": 2.6}, {"branch": 1, "at": "q = (2/11, 1/11, 1/11)", "equivalent_wavevectors": 24, "frequency_cm-1": 28, "speed_km_per_s": 2.5, "lifetime_ps": 450, "percent_of_heat": 2.6}], "heat_capacity_weighted_anharmonic_linewidth_percent_of_frequency": 0.33, "cubic_forces_at_classical_thermal_displacements_percent_of_harmonic": 17, "four_phonon_percent_of_heat_carrying_phonons_scattering": 17, "tunnelling_percent_of_conductivity": 0}, "structure": {"cell": {"a": 6.146}, "sites": [["Ga", "1a", 0, 0, 0], ["Al", "3c", 0, 0.5, 0.5], ["Sb", "4e", 0.2494, 0.2494, 0.2494]], "relaxed_in": "r²SCAN+rVV10", "starting_structure": "an ordered model of a disordered alloy, made by putting other elements into a structure from the Materials Project or the Crystallography Open Database and relaxing it with the learned potential PET-OMat"}, "ground_state": {"method": "r²SCAN+rVV10", "program": "dft", "energy_above_hull_meV_per_atom": 2, "magnetic_order": "none"}, "notes_on_the_results": {"notes": ["The conductivity would be 28% higher without four-phonon scattering, and 1% higher in the relaxation-time approximation.", "Our own correction for the longest sound waves, which phono3py's mesh samples poorly, gives 11% of the conductivity.", "A separate calculation of its harmonic spectrum, by frozen waves, found no imaginary mode at its own wavevectors."]}, "run_times": {"this_property": ["Drawing of randomly displaced supercells: 1 s on 4 vCPUs (AMD EPYC).", "r²SCAN+rVV10 single point, 70 runs: from 5 s (24 atoms, 12 k-points) to 19 s (40 atoms, 18 k-points) on 16 vCPUs (AMD EPYC), summing to 10 min.", "r²SCAN+rVV10 single point, 12 runs (24 atoms): from 9 s (2×2×2 k-mesh) to 16 s (9 k-points) on 4 vCPUs, summing to 2.6 min.", "r²SCAN DFPT permittivity and Born charges with their ground state (8 atoms, 5×5×5 k-mesh, 7×7×7 k-mesh for the density and further k-points of its own for the field's response): 25 s on 16 vCPUs (AMD EPYC).", "phono3py and FourPhonon, phonon Boltzmann transport with three-phonon scattering and randomly sampled four-phonon processes, after a fit of force constants to given forces (8 atoms, 1,331 three-phonon q-points): 55 s on 16 vCPUs (Intel Xeon).", "Together these used 3.2 vCPU-hours."]}}